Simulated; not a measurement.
{"formula": "Cs2Cu3ScF12", "space_group": "C2/m", "property": "relaxed structure and formation energy", "method": {"name": "r²SCAN", "program": "dft", "known_error": "On oxides and halides in our tests, it missed measured formation enthalpies by 0.07 eV per atom and volumes by 1% on average. Its competing phases and elements may have used any of our builds. Put on one zero, their energies agreed within 0.13 meV per atom in nine of ten, but about one magnetic run in fifty ended in another state."}, "notes": ["A learned potential took the relaxation's first steps, and DFT finished it. No distortion of lower symmetry was looked for, except any that an order of spins or orbitals brings, so the crystal may be unstable against one.", "The hull is built from a list of measured and predicted phases of these elements, in the same method. Most of those were relaxed by a learned potential and then loosely by DFT, which in a few left the potential's cell as it was.", "In our tests the cohesive energies of 22 transition metals missed by 0.4 eV per atom on average, and a compound carries its elements' errors in proportion.", "A label such as Cu1 counts that element's sites, in the structure's order.", "The formation energy is relative to bcc Cs, fcc Cu, hcp Sc (ferromagnetic in r²SCAN, unlike the real metal; the moments lower that metal by about 40 meV per Sc atom) and F₂ molecules.", "Our list of phases has no other structure of this formula, so none was compared.", "Without a U, r²SCAN can turn an insulating oxide or halide with moments into a metal.", "r²SCAN can give a metal moments that are too large, or that the real one lacks, and can choose the wrong order."], "caution": "Some of these results are doubtful; see the notes after them.", "values": {"formation_energy_eV_per_atom": -2.676, "energy_above_hull_meV_per_atom": 2, "cohesive_energy_eV_per_atom": 4.21, "band_gap_eV": 0.0, "states_at_fermi_level_per_eV_per_atom": 0.1, "unenhanced_sommerfeld_coefficient_mJ_per_K2_per_mol_of_atoms": 0.25, "density_g_per_cm3": 4.31, "volume_Å3_per_atom": 15.61, "magnetic_order": "ferrimagnetic", "kind_of_order_is_decided_in_this_method": true, "net_moment_μB_per_formula_unit": 2.0, "dimensions_of_bonding": 3, "is_polar": false, "nearest_neighbours_Å": {"Cu–F": 1.9, "Sc–F": 1.98, "Cs–F": 3.02}, "neighbours": {"Cs": "15 F at 3.02 to 3.73 Å [3 more F at 4.03 to 4.16 Å]", "Cu1": "6 F (4 at 1.91 and 2 at 2.21 Å) [CuF₆ octahedron, uneven bonds, angles 87 to 93°]", "Cu2": "6 F (2 at 1.90, 2 at 1.95 and 2 at 1.96 Å) [CuF₆ octahedron]", "Sc": "6 F (2 at 1.98 and 4 at 2.04 Å) [ScF₆ octahedron, angles 86 to 94°]", "F1": "1 Sc at 1.98 Å, 1 Cu at 2.21 Å (Sc–F–Cu 128°) and 1 Cs at 3.02 Å", "F2": "2 Cu at 1.95 Å (140° apart) and 2 Cs at 3.05 and 3.53 Å", "F3": "2 Cu at 1.90 and 1.91 Å (141° apart) and 1 Cs at 3.22 Å", "F4": "1 Cu at 1.96 Å, 1 Sc at 2.04 Å (Cu–F–Sc 138°) and 2 Cs at 3.33 and 3.53 Å"}, "shortest_distances_of_other_pairs_Å": {"Cu–Cu": 3.59, "Cu–Sc": 3.73}, "lowest_mixture_of_other_formulas": [{"formula": "CsCu2F6", "space_group": "I4_1/amd", "share_of_atoms": 0.5, "formation_energy_eV_per_atom": -2.14, "structure_is_from": "the Materials Project"}, {"formula": "CsCu2F5", "space_group": "P2_1/c", "share_of_atoms": 0.222, "formation_energy_eV_per_atom": -2.166}, {"formula": "CsSc3F10", "space_group": "Pmma", "share_of_atoms": 0.194, "formation_energy_eV_per_atom": -4.124, "structure_is_from": "the Materials Project"}, {"formula": "CsScF4", "space_group": "Pmmn", "share_of_atoms": 0.083, "formation_energy_eV_per_atom": -3.9, "structure_is_by_analogy": true}], "energy_above_that_mixture_meV_per_atom": 2}, "structure": {"cell": {"a": 12.342, "b": 7.334, "c": 7.546, "beta": 124.66}, "sites": [["Cs", "4i", 0.3863, 0, 0.6529], ["Cu", "2a", 0, 0, 0], ["Cu", "4e", 0.25, 0.25, 0], ["Sc", "2c", 0, 0, 0.5], ["F", "4i", 0.0895, 0, 0.3502], ["F", "4i", 0.3142, 0, 0.0438], ["F", "8j", 0.1214, 0.1891, 0.0529], ["F", "8j", 0.124, 0.2037, 0.6917]], "relaxed_in": "r²SCAN", "before_relaxation": {"source": "a calculated one from the Alexandria database", "space_group": "R-3m", "cell": {"a": 7.394, "c": 18.492}, "sites": [["Cs", "6c", 0, 0, 0.3828], ["Cu", "9d", 0.5, 0, 0.5], ["Sc", "3a", 0, 0, 0], ["F", "18h", 0.1294, 0.8706, 0.1845], ["F", "18h", 0.1334, 0.8666, 0.9403]]}}, "notes_on_the_results": {"notes": ["The states at the Fermi level are averaged over about 0.1 eV. Its bands overlap so little that this average may be what gives it most of them, so they and the Sommerfeld coefficient are only rough.", "The crystal's relaxation began in space group R-3m with 18 atoms in the primitive cell, and didn't keep that symmetry.", "Through its 6 F, each Cu shares corners with 4 Cu (Cu–F–Cu 140 to 141°) and 2 Sc. Through its 6 F, Sc shares corners with 6 Cu. That count leaves out Cs.", "Against the structure on which the magnetic orders were first compared, the lowest one's relaxation strains the crystal by up to 2.4% and shifts atoms by up to 0.20 Å.", "Any gap is under 0.05 eV, as the valence and conduction bands touch or nearly do. They are at most 0.01 eV apart."]}, "run_times": {"relaxation_and_ground_state": ["The learned potential PET-MAD, first guess at the structure, which DFT may not use (18 atoms): 14 s on 4 vCPUs (AMD EPYC).", "r²SCAN single point, 3 runs (18 atoms): from 16 s (100 k-points, light settings) to 27 s (100 k-points, spin-polarised, light settings) on 4 vCPUs (Intel Xeon), summing to 65 s.", "r²SCAN single point, 11 runs (spin-polarised): from 10 s (36 atoms, 50 k-points, light settings) to 97 s (36 atoms, 64 k-points, light settings) on 16 vCPUs, summing to 7.8 min.", "r²SCAN relaxation, 3 runs (spin-polarised): from 24 s (18 atoms, 162 k-points, 7 steps) to 2.2 min (36 atoms, 72 k-points, 9 steps) on 16 vCPUs (Intel Xeon), summing to 3.4 min.", "r²SCAN single point with band energies, 5 runs (18 atoms, 200 k-points, spin-polarised): from 29 s (bands at 14 k-points) to 71 s (bands at 240 k-points) on 16 vCPUs (Intel Xeon), summing to 3.8 min.", "Together these used 4.1 vCPU-hours."]}}